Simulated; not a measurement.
{"formula": "Sr2Ca3Sb3", "space_group": "P6_3/mcm", "property": "Mössbauer parameters", "of": {"nucleus": "121Sb"}, "method": {"name": "r²SCAN+rVV10", "program": "dft", "known_error": "In our tests its isomer shifts missed 16 measured ones by 0.5 mm/s on average, and its quadrupole couplings missed 83 measured ones of various elements, three of them Sb's, by 10% in the median."}, "notes": ["The parameters are for atoms at rest. Velocities are for the γ ray of 37.13 keV. The coupling is eQVzz, for the ground level's tabulated quadrupole moment Q of −543 mb (Stone, IAEA, INDC(NDS)-0833, 2021).", "The hyperfine field rests on the calculated magnetic order, leaves out its orbital and dipolar parts, and isn't given as a value. At Sb in Pd₂MnSb it was 15% too large (Phys. Rev. C 13, OSTI 7362589).", "The isomer shift is against InSb, from the density at the nucleus by a straight line that is fitted to the measured shifts of 16 sites. In our tests that line put InSb itself at +0.47 mm/s, and not at zero. How well it ranks similar crystals hasn't been tested.", "Spin–orbit coupling is left out, which can move the gradients at and beside Sb. In our tests it moved some heavy elements' by next to nothing, and Bi's in Bi₂Se₃ by over half.", "The gradients are those of the magnetic state, whose order, uneven filling of the orbitals or slight distortion can give a site a gradient or an asymmetry that the structure's symmetry forbids."], "caution": "The crystal's structure or ground state is in some doubt; see the notes after the results.", "structure": {"cell": {"a": 9.183, "c": 7.298}, "sites": [["Sr", "4d", "1/3", "2/3", 0], ["Ca", "6g", 0.2512, 0, 0.25], ["Sb", "6g", 0.6153, 0, 0.25]], "relaxed_in": "r²SCAN+rVV10", "starting_structure": "a calculated one, made by putting other elements into a structure from the Materials Project or the Crystallography Open Database and relaxing it with the learned potential PET-OMat"}, "values": {"sites": {"Sb": {"isomer_shift_mm_per_s": 1.36, "quadrupole_coupling_mm_per_s": -2.38, "Vzz_1e21_V_per_m2": 5.42, "asymmetry": 0.67, "Vzz_axis": "along c", "contact_hyperfine_field_T": null}}}, "ground_state": {"method": "r²SCAN+rVV10", "program": "dft", "energy_above_hull_meV_per_atom": 27, "magnetic_order": "ferromagnetic", "kind_of_order_is_decided_in_this_method": false}, "notes_on_the_results": {"notes": ["At Sb the calculation gives a contact hyperfine field of +4.7 T, counted as positive along the crystal's net spin moment.", "By Löwdin's projections, Sb's valence shell holds 1.51 s and 4.13 p electrons, of which the p orbital along the axis of Vzz holds 1.36 electrons, and the two across it 1.38 each on average. These counts move charge from anions to cations, so they compare only between sites with like neighbours, and to about 0.03 electron. In our tests an imbalance of under 0.2 electron followed the gradient poorly. In a few test crystals an s electron was worth about −19 mm/s of shift, and a p electron +1.", "The remaining notes are on the crystal's structure and ground state.", "The magnetic order is undecided, since a rougher run with opposed spins, which are slight within the atomic spheres, ended near or below parallel spins and wasn't followed up. DFT often gives a metal weak moments that the real one lacks, so this one's may not be real."]}, "run_times": {"this_property": ["r²SCAN+rVV10 single point with electric field gradients, 2 runs (16 atoms, spin-polarised): 49 s (252 k-points) and 59 s (441 k-points) on 16 vCPUs (AMD EPYC).", "r²SCAN+rVV10 single point (16 atoms, 252 k-points, spin-polarised): 53 s on 16 vCPUs (AMD EPYC).", "Together these used 43 vCPU-minutes."]}}